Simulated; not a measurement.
{"formula": "Sr2HfTaO6", "space_group": "Fm-3m", "property": "orbital make-up of the electronic states", "method": {"name": "r²SCAN, with Löwdin's projections of the states", "program": "our DFT code", "known_error": "In our tests on 61 crystals, our DFT code and VASP agreed within 0.05 eV on a centre and 1 point on a share nine times in ten, but another choice of orbitals often changes a share by 10 to 60% of itself, and typically moves a centre by 0.1 eV, or by 0.3 for an early metal's d and 0.7 for a metal's p."}, "notes": ["Our DFT code projects the states on free atoms' orbitals, made orthogonal by Löwdin's method, and our own script averages over energy, so counts and shares are approximate.", "A shell's centre is the mean energy of the middle 80% of its filled states, over all its element's atoms, and its marks are the means around their 10% and 90% points. Its count includes its share of the bonds, so a formally empty shell has one too.", "What a shell has below the lowest energy that is counted, as in the 2s bands of N, O and F, is left out, so its count can be short.", "Energies are from the Fermi level, and states are counted down to −12 eV. A shell may have gaps between its marks, so its centre is a mean and needn't be a level. Weight in a distant band can pull a mark far out, and the centre too.", "Densities of states are of both spins, and are converged to about 5%, except beside narrow peaks and in dips. Those at the Fermi level are averaged over about 0.1 eV, so beside a steep edge they take in its tail.", "The rest of the states lies in shells that aren't named, such as most elements' outer s, or in no orbital, as between the atoms. Most metals' empty p shells aren't projected on, so their neighbours' counts and shares take in part of that weight.", "The empty d shell of Sr is projected on for the shares, and not for the counts.", "The d shell of Sr is wide enough to take in part of the neighbours' states, so its weight at the Fermi level can be too high.", "These states are calculated without spin–orbit coupling, which would split Hf 5d and Ta 5d."], "values": {"filled_shells": {"Hf 5d": {"electrons_per_atom": 2.0, "centre_eV": -6.84, "lower_mark_eV": -8.8, "upper_mark_eV": -0.6}, "Ta 5d": {"electrons_per_atom": 2.7, "centre_eV": -6.79, "lower_mark_eV": -8.8, "upper_mark_eV": -0.3}, "O 2p": {"electrons_per_atom": 5.1, "centre_eV": -6.65, "lower_mark_eV": -8.6, "upper_mark_eV": -5.2}}, "states_at_the_fermi_level_per_eV_per_atom": 0.2, "mean_states_per_eV_per_atom_in_ranges_from_the_fermi_level": {"−1.5 to 0 eV": 0.067, "−0.3 to 0 eV": 0.19, "0 to 0.3 eV": 0.23, "0 to 1.5 eV": 0.34}, "shares_at_the_fermi_level_percent": {"Ta 5d": 55, "Hf 5d": 28, "O 2p": 8, "Sr 4d": 7, "the rest": 2}, "states_at_the_fermi_level_per_eV_per_atom_of_its_element": {"Sr 4d": 0.074, "Hf 5d": 0.57, "Ta 5d": 1.12, "O 2p": 0.028}}, "structure": {"cell": {"a": 8.147}, "sites": [["Sr", "8c", 0.25, 0.25, 0.25], ["Hf", "4a", 0, 0, 0], ["Ta", "4b", 0.5, 0.5, 0.5], ["O", "24e", 0.2539, 0, 0]], "relaxed_in": "r²SCAN", "starting_structure": "a calculated one from the Alexandria database"}, "ground_state": {"method": "r²SCAN", "program": "our DFT code", "energy_above_hull_meV_per_atom": 75, "magnetic_order": "none"}, "notes_on_the_results": {"notes": ["Within 1.5 eV of the Fermi level the density of states, per eV and atom and averaged over about 0.1 eV, is highest (0.50) at +0.90 eV. Unaveraged, it is under 0.002, as in a gap or a very light band, from about −4.63 to −0.78 eV."]}, "run_times": {"this_property": ["Our DFT code, r²SCAN single point with density of states, 2 runs (10 atoms, 8×8×8 k-mesh, 14×14×14 k-mesh for the density of states): 24 to 26 s each on 4 vCPUs (AMD EPYC).", "Of these, the runs added for the analysis of the shells (methods run: r²SCAN) used 96 vCPU-seconds.", "Of these, the runs added for the analysis of the Fermi level (methods run: r²SCAN) used 1.7 vCPU-minutes.", "A calculation may also rest on runs that weren't added for it."]}}